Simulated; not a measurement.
{"material": "amorphous Si₆₉Al₁₆Ti₁₅ oxide", "family": "silicate glasses and oxynitrides", "design": {"base": "Si", "second": "Al", "second_percent": 16, "third": "Ti", "third_percent": 15, "fourth": null, "fourth_percent": 0, "nitrogen": 0}, "nominal_atomic_percent": {"Al": 5.48, "O": 65.75, "Si": 23.63, "Ti": 5.14}, "method": "One cell of this glass, which learned potentials quenched from the melt and DFT then relaxed. One cell's values scatter about the glass's. Springs kept the hot anions from pairing. So fast a quench leaves more disorder than a real glass has, and the composition may really crystallise or unmix. VASP then calculated the cells in r²SCAN+rVV10 at one k-point, without spin. A cell counts as relaxed if no force is over 0.15 eV/Å. A learned potential proposes how the ions follow a strain or a field, and directions in which it slides are pinned. That can leave one cell's modulus a fifth too high. The moduli are Voigt's averages, an upper bound. Neighbours are counted within 1.32 times the cation's usual distance to its three nearest anions, and their means are over the cations. The mean bond length averages each kind of bond's median. The formation energy is from the elements' crystals and molecules, whose runs had their own cutoff and k-meshes, with no correction. The electrons' responses are plain r²SCAN's. The spectrum is of independent electrons on a finer mesh, with the empty bands raised by HSE06's shift. Tauc's line is fitted where α is 30,000 to 100,000 per cm, and no gap is given where it ends well below the cells' lowest transitions. The index is at 633 nm, from ε∞ in a finite field, with that spectrum's dispersion.", "check_against_measurements": {"summary": "Against measurements on dense films and bulk glasses of oxides and oxynitrides, this method's mean error, and its root-mean-square error in a change, were: density 1% low and 5% (45 cases); Young's modulus 18% low and 21% (29 cases); index 1% high and 3% (34 cases); dielectric constant κ 3% low and 37% (76 cases); Tauc gap 13% low and 23% (31 cases, and 1 with no value). Over amorphous materials of all sorts, they were 1% high and 2% for 50 bond lengths, and 1% high and 13% for 53 coordination numbers. No formation energy or thermal conductivity was compared.", "properties": {"density": {"bar": "met", "least_change_taken_as_resolved": "12%"}, "Young's modulus": {"bar": "missed, with an error in a change of 21% (23% among films), against a bar of 11% and 64% for predicting no change", "least_change_taken_as_resolved": "26%"}, "refractive index": {"bar": "missed, with an error in a change of 4.1% among films, against a bar of 3.5% and 19% for predicting no change", "least_change_taken_as_resolved": "7%"}, "dielectric constant κ": {"bar": "missed, with an error in a change of 37% (45% among films), against a bar of 15% and 90% for predicting no change", "least_change_taken_as_resolved": "57%"}, "Tauc gap": {"bar": "missed, with an error in a change of 23%, against a bar of 9% and 39% for predicting no change", "least_change_taken_as_resolved": "26%"}, "mean bond length": {"bar": "missed, with an error in a change of 2.7% among films, against a bar of 2% and 22% for predicting no change", "least_change_taken_as_resolved": "4%"}, "mean coordination number": {"bar": "missed, with an error in a change of 13% (15% among films), against a bar of 10% and 69% for predicting no change", "least_change_taken_as_resolved": "17%"}}}, "atoms_in_the_cell": {"Al": 4, "O": 66, "Si": 24, "Ti": 6}, "density_g_per_cm3": 2.481, "youngs_modulus_gpa": 76.143, "mean_coordination": 4.118, "mean_bond_length_angstrom": 1.682, "formation_energy_ev_per_atom": -3.032, "static_dielectric_constant": 5.104, "refractive_index": 1.595, "tauc_gap_ev": 4.87, "bulk_modulus_gpa": 51.662, "shear_modulus_gpa": 30.351, "electronic_dielectric_constant": 2.492, "hse06_gap_between_levels_at_gamma_ev": 4.081, "failures": [], "structure_from_the_learned_potential": {"cubic_cell_side_angstrom": 11.262, "positions_angstrom": {"Al": [[5.614, 4.496, 4.77], [9.545, 4.326, 10.15], [0.098, 6.344, 4.291], [8.609, 8.947, 7.42]], "O": [[0.69, 7.92, 4.946], [9.219, 8.678, 9.163], [7.882, 3.803, 10.172], [10.225, 4.852, 0.476], [1.702, 10.823, 0.707], [9.808, 9.386, 4.409], [5.814, 8.727, 1.795], [2.787, 0.734, 9.774], [0.231, 2.282, 4.912], [5.915, 2.389, 0.193], [1.395, 5.17, 4.203], [7.734, 7.715, 6.617], [4.957, 3.653, 8.989], [1.345, 1.36, 7.041], [10.558, 0.303, 0.064], [5.762, 8.203, 8.897], [10.452, 2.766, 10.437], [3.445, 4.518, 11.195], [1.412, 4.663, 1.479], [4.326, 7.659, 4.126], [3.203, 5.922, 5.912], [1.527, 2.168, 0.4], [5.806, 6.152, 5.629], [3.206, 6.756, 1.556], [9.809, 0.603, 3.562], [0.221, 9.215, 10.61], [7.603, 6.943, 10.264], [10.311, 8.793, 6.935], [0.448, 10.499, 8.339], [6.68, 5.813, 8.066], [5.175, 5.991, 10.18], [10.763, 9.908, 1.979], [8.165, 5.075, 6.013], [9.995, 0.824, 7.006], [0.529, 10.508, 5.726], [4.045, 10.197, 8.218], [5.712, 3.393, 6.063], [9.922, 5.291, 8.779], [6.269, 11.221, 1.229], [3.862, 0.96, 0.887], [11.248, 6.969, 2.565], [7.151, 4.691, 3.808], [0.851, 7.139, 8.434], [7.464, 1.869, 7.601], [8.142, 10.007, 2.549], [7.94, 10.515, 7.409], [8.127, 6.545, 2.064], [8.963, 0.732, 9.363], [10.764, 2.72, 2.417], [8.427, 1.76, 0.473], [2.982, 5.448, 8.796], [5.334, 0.278, 10.043], [1.675, 6.451, 10.812], [5.628, 5.896, 2.134], [9.034, 2.966, 4.503], [9.768, 5.378, 3.732], [7.746, 9.368, 0.045], [10.653, 6.03, 6.017], [4.322, 8.119, 6.746], [0.554, 3.833, 7.185], [3.142, 8.047, 9.196], [7.457, 4.018, 1.445], [4.549, 1.346, 7.735], [4.109, 4.543, 3.96], [2.569, 3.302, 5.646], [9.762, 7.604, 0.267]], "Si": [[9.637, 10.316, 3.096], [1.161, 2.723, 6.177], [8.583, 8.17, 10.631], [10.287, 2.119, 3.858], [6.995, 9.797, 1.429], [4.321, 7.023, 5.598], [0.24, 0.192, 7.011], [7.399, 2.997, 0.207], [2.465, 5.591, 0.705], [4.159, 4.786, 9.764], [2.758, 4.713, 4.849], [5.356, 0.878, 0.29], [7.207, 6.232, 6.605], [8.551, 0.686, 7.794], [4.135, 0.361, 8.939], [8.702, 4.54, 4.568], [9.595, 1.379, 10.671], [0.174, 10.324, 0.569], [2.443, 0.884, 0.111], [4.329, 8.646, 8.269], [11.034, 9.09, 5.445], [6.313, 6.735, 9.351], [7.119, 5.346, 2.237], [2.186, 6.764, 9.322]], "Ti": [[11.171, 8.885, 8.874], [0.265, 3.371, 0.942], [9.954, 6.367, 1.62], [11.192, 5.496, 7.534], [4.687, 7.394, 2.361], [5.791, 2.644, 7.648]]}}, "structure_relaxed_by_dft": {"cubic_cell_side_angstrom": 11.246, "positions_angstrom": {"Al": [[5.604, 4.483, 4.714], [9.536, 4.34, 10.115], [0.105, 6.346, 4.298], [8.585, 8.906, 7.424]], "O": [[0.704, 7.926, 4.947], [9.207, 8.613, 9.15], [7.874, 3.801, 10.112], [10.218, 4.846, 0.46], [1.685, 10.829, 0.679], [9.769, 9.333, 4.389], [5.777, 8.738, 1.785], [2.779, 0.719, 9.71], [0.227, 2.264, 4.895], [5.916, 2.472, 0.297], [1.382, 5.154, 4.238], [7.732, 7.664, 6.621], [4.904, 3.553, 9.003], [1.308, 1.369, 7.052], [10.507, 0.303, 0.055], [5.818, 8.128, 8.952], [10.429, 2.77, 10.378], [3.421, 4.488, 11.203], [1.394, 4.65, 1.513], [4.303, 7.667, 4.155], [3.228, 5.875, 5.92], [1.512, 2.185, 0.326], [5.818, 6.126, 5.593], [3.189, 6.75, 1.554], [9.791, 0.574, 3.567], [0.208, 9.195, 10.589], [7.651, 6.829, 10.268], [10.285, 8.778, 6.933], [0.426, 10.487, 8.336], [6.668, 5.744, 8.043], [5.212, 5.888, 10.192], [10.74, 9.885, 1.967], [8.169, 5.032, 5.993], [9.939, 0.848, 7.037], [0.465, 10.521, 5.715], [4.142, 10.152, 8.272], [5.697, 3.413, 6.035], [9.925, 5.332, 8.763], [6.27, 11.21, 1.124], [3.855, 0.985, 0.83], [0.015, 6.963, 2.572], [7.157, 4.682, 3.777], [0.885, 7.153, 8.414], [7.397, 1.842, 7.564], [8.111, 10.003, 2.515], [7.913, 10.471, 7.424], [8.144, 6.644, 2.144], [8.862, 0.744, 9.386], [10.745, 2.687, 2.392], [8.434, 1.839, 0.514], [2.995, 5.426, 8.794], [5.366, 0.485, 9.945], [1.653, 6.408, 10.796], [5.619, 5.951, 2.195], [9.012, 2.936, 4.465], [9.779, 5.349, 3.72], [7.72, 9.293, 0.024], [10.611, 6.084, 6.012], [4.364, 8.039, 6.812], [0.529, 3.853, 7.129], [3.192, 8.012, 9.253], [7.501, 4.178, 1.377], [4.466, 1.327, 7.599], [4.087, 4.523, 3.923], [2.574, 3.267, 5.638], [9.778, 7.574, 0.283]], "Si": [[9.604, 10.278, 3.082], [1.152, 2.715, 6.158], [8.587, 8.102, 10.623], [10.272, 2.09, 3.836], [6.971, 9.785, 1.389], [4.335, 6.995, 5.616], [0.196, 0.206, 7.018], [7.401, 3.071, 0.217], [2.447, 5.569, 0.722], [4.148, 4.723, 9.77], [2.758, 4.684, 4.846], [5.361, 0.957, 0.256], [7.201, 6.182, 6.587], [8.488, 0.674, 7.808], [4.138, 0.392, 8.874], [8.695, 4.512, 4.542], [9.555, 1.401, 10.66], [0.159, 10.317, 0.557], [2.432, 0.896, 0.061], [4.391, 8.596, 8.326], [10.998, 9.079, 5.438], [6.347, 6.635, 9.362], [7.128, 5.44, 2.252], [2.203, 6.748, 9.323]], "Ti": [[11.151, 8.863, 8.856], [0.259, 3.367, 0.927], [9.958, 6.35, 1.648], [11.183, 5.518, 7.508], [4.64, 7.433, 2.381], [5.729, 2.614, 7.598]]}}, "run_times": ["melt and quench on the learned potential PET-MAD-S 1.6 (with VASP's single points, to correct its pressure), 6 runs (100 to 102 atoms): 3,544 to 5,283 s each on 4 vCPUs (Intel Xeon).", "r²SCAN+rVV10 relaxation in VASP, 6 runs (100 to 102 atoms): 348 to 1,664 s each on 16 vCPUs (AMD EPYC, Intel Xeon).", "r²SCAN response to a field in VASP, 4 runs (100 to 102 atoms): 905 to 2,235 s each on 16 vCPUs (AMD EPYC, Intel Xeon).", "r²SCAN response to a field in VASP (again, by damped steps, as the Born charges had missed their sum rule), 4 runs (100 to 102 atoms): 2,521 to 3,232 s each on 16 vCPUs (AMD EPYC).", "r²SCAN+rVV10 force constants in VASP, 4 runs (100 to 102 atoms): 647 to 859 s each on 16 vCPUs (AMD EPYC, Intel Xeon).", "r²SCAN+rVV10 elastic constants in VASP, 6 runs (100 to 102 atoms): 823 to 2,060 s each on 16 vCPUs (AMD EPYC, Intel Xeon).", "HSE06 levels in VASP, 4 runs (100 to 102 atoms): 133 to 216 s each on 16 vCPUs (AMD EPYC, Intel Xeon).", "r²SCAN optical spectrum in VASP, 4 runs (100 to 102 atoms): 474 to 1,013 s each on 16 vCPUs (AMD EPYC, Intel Xeon)."]}